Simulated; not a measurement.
{"formula": "K2MgH4", "space_group": "I4/mmm", "property": "lattice thermal conductivity", "of": {"temperature_K": 300}, "method": {"name": "the phonons' Boltzmann equation with three-phonon, four-phonon and isotope scattering, and wave-like tunnelling between branches, on forces from r²SCAN", "program": "The DFT code, phono3py 4.13 and FourPhonon 1.3, with our own scripts for the force constants", "known_error": "In our test of r²SCAN near 300 K on 44 crystals that are bonded in three dimensions, it lay typically 13% above single crystals' measured values and 50% above polycrystals', and one in ten was off by a factor of 2. None of those was a metal or a magnet, or held hydrogen."}, "notes": ["The conductivity is a mean over directions, for the perfect lattice as it is at 0 K, whether or not that survives to this temperature.", "The force constants were fitted to the forces in 98 randomly displaced supercells, with Born charges found by perturbation theory with r²SCAN.", "The strongest bonds set the cubic forces' share, which says little of a loosely held atom.", "The carriers' medians are weighted by the heat that each mode carries, and that of the free path needn't be the product of the other two. These medians follow whichever modes still carry the heat, so more scattering can raise them.", "The carriers' speed along a direction is only its part that way, and the figures that name no direction are of the mean.", "Branches are counted from the lowest at each wavevector.", "The phonons' mesh has 1,690 wavevectors, and a listed mode's share of the heat is that of all its equivalent wavevectors together. The modes nearest Γ also stand for the longer waves that the mesh misses, so their shares, and those of the lowest frequencies, depend on the mesh.", "Tunnelling between branches is in the conductivity, and is left out of the shares of the heat and of the medians.", "Hydrogen's zero-point motion is large, and its effect on the force constants is left out. In our test, r²SCAN gave LiH 1.5 times its measured conductivity, and NaH 3 times a pressed pellet's.", "Wavevectors q are in the reciprocal axes of the conventional cell.", "The remaining notes are on the crystal's structure and ground state.", "The gap in r²SCAN is typically 20 to 30% too narrow, by our tests."], "values": {"conductivity_W_per_m_K": 9.2, "conductivity_by_axis_W_per_m_K": {"a": 11, "b": 11, "c": 5.1}, "isotopically_pure_conductivity_W_per_m_K": 9.4, "conductivity_in_100_nm_grains_W_per_m_K": 5.0, "conductivity_by_axis_within_one_100_nm_grain_W_per_m_K": {"a": 6.3, "b": 6.3, "c": 2.4}, "frequency_below_which_heat_is_carried_in_100_nm_grains_cm-1": {"50%": 75, "90%": 214}, "percent_of_heat_by_the_lowest_three_branches_in_100_nm_grains": 79, "lattice_thermal_diffusivity_mm2_per_s": 5.7, "isochoric_heat_capacity_MJ_per_m3_K": 1.62, "heat_carriers": {"median_free_path_nm": 93, "median_speed_km_per_s": 3.2, "median_lifetime_ps": 25, "percent_of_heat_capacity_that_carries_half_the_heat": 1.1}, "heat_carriers_along_the_best_direction": {"median_speed_km_per_s": 2.8, "median_lifetime_ps": 23, "percent_of_heat_capacity_that_carries_half_the_heat": 0.78}, "heat_carriers_along_the_worst_direction": {"median_speed_km_per_s": 2.1, "median_lifetime_ps": 34, "percent_of_heat_capacity_that_carries_half_the_heat": 0.29}, "frequency_below_which_heat_is_carried_cm-1": {"50%": 62, "90%": 124}, "percent_of_heat_by_frequency_cm-1": {"0 to 25": 5, "25 to 50": 29, "50 to 75": 33, "75 to 100": 17, "100 to 125": 6, "125 to 150": 3, "150 to 175": 0, "175 to 200": 0, "200 to 225": 2, "over 225": 5}, "percent_of_heat_by_branch": {"1": 32, "2": 27, "3": 30, "4": 1, "5": 3, "6": 2, "7 to 21": 7}, "modes_that_carry_the_most_heat": [{"branch": 3, "at": "q = (1/13, 0, 1/5)", "equivalent_wavevectors": 8, "frequency_cm-1": 43, "speed_km_per_s": 5.2, "lifetime_ps": 73, "percent_of_heat": 6.4}, {"branch": 3, "at": "q = (1/13, 0, 0)", "equivalent_wavevectors": 4, "frequency_cm-1": 36, "speed_km_per_s": 5.5, "lifetime_ps": 59, "percent_of_heat": 3.6}, {"branch": 3, "at": "q = (2/13, 1/13, 1/5)", "equivalent_wavevectors": 16, "frequency_cm-1": 83, "speed_km_per_s": 4.8, "lifetime_ps": 21, "percent_of_heat": 2.3}, {"branch": 3, "at": "q = (1/13, 1/13, 1/5)", "equivalent_wavevectors": 8, "frequency_cm-1": 58, "speed_km_per_s": 5.4, "lifetime_ps": 26, "percent_of_heat": 2.2}, {"branch": 1, "at": "q = (1/13, 0, 0)", "equivalent_wavevectors": 4, "frequency_cm-1": 20, "speed_km_per_s": 3.2, "lifetime_ps": 93, "percent_of_heat": 2.0}, {"branch": 3, "at": "q = (2/13, 0, 1/5)", "equivalent_wavevectors": 8, "frequency_cm-1": 73, "speed_km_per_s": 4.9, "lifetime_ps": 33, "percent_of_heat": 2.0}, {"branch": 2, "at": "q = (1/13, 1/13, 1/5)", "equivalent_wavevectors": 8, "frequency_cm-1": 34, "speed_km_per_s": 3.2, "lifetime_ps": 52, "percent_of_heat": 1.6}, {"branch": 1, "at": "q = (2/13, 1/13, 0)", "equivalent_wavevectors": 8, "frequency_cm-1": 46, "speed_km_per_s": 3.4, "lifetime_ps": 57, "percent_of_heat": 1.6}], "heat_capacity_weighted_anharmonic_linewidth_percent_of_frequency": 3.4, "cubic_forces_at_classical_thermal_displacements_percent_of_harmonic": 21, "four_phonon_percent_of_heat_carrying_phonons_scattering": 7, "tunnelling_percent_of_conductivity": 2}, "structure": {"cell": {"a": 4.009, "c": 13.529}, "sites": [["K", "4e", 0, 0, 0.3558], ["Mg", "2a", 0, 0, 0], ["H", "4c", 0, 0.5, 0], ["H", "4e", 0, 0, 0.1479]], "relaxed_in": "r²SCAN", "starting_structure": "a measured one, of the deuterated compound, from the Crystallography Open Database"}, "ground_state": {"method": "r²SCAN", "program": "dft", "energy_above_hull_meV_per_atom": 0, "magnetic_order": "none"}, "notes_on_the_results": {"notes": ["The conductivity would be 8% higher without four-phonon scattering, and 3% lower in the relaxation-time approximation.", "Our own correction for the longest sound waves, which phono3py's mesh samples poorly, gives 10% of the conductivity.", "The grains' walls are taken to scatter every phonon. The conductivity in grains includes 0.20 W/(m K) of tunnelling, which was calculated again with the walls' scattering added to the modes' widths. The values by axis within one grain include tunnelling.", "By the fitted force constants, the lowest optical mode at Γ is 114 cm⁻¹, moving the atoms mostly perpendicular to c, with 100% of its kinetic energy on K; and the lowest mode of the waves that double the cell, at the zone-boundary point q = (0, 0, 1), is 52 cm⁻¹, moving the atoms mostly perpendicular to c, with 73% of its kinetic energy on K and 24% on Mg. A mode can be low because its atoms are heavy, so these shares needn't show which atom is held most loosely.", "A separate calculation of its harmonic spectrum, by frozen waves, found no imaginary mode at its own wavevectors."]}, "run_times": {"this_property": ["Drawing of randomly displaced supercells: 1 s on 4 vCPUs (AMD EPYC).", "r²SCAN single point, 96 runs: from 6 s (21 atoms, 18 k-points) to 20 s (35 atoms, 12 k-points) on 4 vCPUs, summing to 17 min.", "r²SCAN single point, 6 runs: from 5 s (21 atoms, 48 k-points) to 10 s (35 atoms, 36 k-points) on 16 vCPUs (AMD EPYC), summing to 45 s.", "r²SCAN DFPT permittivity and Born charges with their ground state (7 atoms, 100 k-points, further k-points of its own for the field's response): 11 s on 4 vCPUs (AMD EPYC).", "phono3py and FourPhonon, phonon Boltzmann transport with three-phonon scattering and randomly sampled four-phonon processes, after a fit of force constants to given forces (7 atoms, 1,690 three-phonon q-points): 4.0 min on 16 vCPUs (Intel Xeon).", "Together these used 2.4 vCPU-hours."]}}